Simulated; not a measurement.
{"formula": "Y2CoAl4Ge2", "space_group": "I4/mmm", "property": "electric field gradients and quadrupole couplings", "method": {"name": "r²SCAN", "program": "dft", "known_error": "In our tests on 74 crystals, 83 quadrupole couplings of various elements lay typically 10% from the measured ones, and within 25% four times in five, though small ones can be far off."}, "notes": ["The gradients are for atoms at rest. Vzz is the tensor's principal value of largest size. A coupling is the size of eQVzz/h, for the isotope's tabulated quadrupole moment Q (Stone, IAEA, INDC(NDS)-0833, 2021)."], "caution": "Some of these results are doubtful; see the notes after them.", "structure": {"cell": {"a": 4.114, "c": 19.446}, "sites": [["Y", "4e", 0, 0, 0.1841], ["Co", "2a", 0, 0, 0], ["Al", "8g", 0, 0.5, 0.0653], ["Ge", "4e", 0, 0, 0.3374]], "relaxed_in": "r²SCAN", "starting_structure": "a calculated one, made by putting other elements into a structure from the Materials Project or the Crystallography Open Database and relaxing it with the learned potential PET-OMat"}, "values": {"sites": {"Y": {"Vzz_1e21_V_per_m2": 1.74, "asymmetry": 0.0}, "Co": {"Vzz_1e21_V_per_m2": 2.32, "asymmetry": 0.0, "isotope": "59Co", "quadrupole_coupling_size_MHz": 23.5, "highest_NQR_line_MHz": 5.04}, "Al": {"Vzz_1e21_V_per_m2": 3.95, "asymmetry": 0.88, "Vzz_axis": "at right angles to c", "isotope": "27Al", "quadrupole_coupling_size_MHz": 14.0, "highest_NQR_line_MHz": 3.77}, "Ge": {"Vzz_1e21_V_per_m2": 1.99, "asymmetry": 0.0, "isotope": "73Ge", "quadrupole_coupling_size_MHz": 9.42, "highest_NQR_line_MHz": 1.57}}}, "ground_state": {"method": "r²SCAN", "program": "dft", "energy_above_hull_meV_per_atom": 0, "magnetic_order": "none"}, "notes_on_the_results": {"notes": ["By Löwdin's projections, Al's p orbital along the axis of Vzz holds 0.56 electrons, and the two across it 0.79 each on average. These counts move charge from anions to cations, so they compare only between sites with like neighbours, and to about 0.03 electron. In our tests such counts followed large changes of a gradient, but not always those of about 10%.", "At Y, Co and Ge, a coarser mesh of k-points may change the gradient by up to a quarter, or by 0.04 × 10²¹ V/m² where it is small.", "Where the asymmetry is near 1, Vzz's sign and axis say little."]}, "run_times": {"this_property": ["r²SCAN single point with electric field gradients (9 atoms, 2,352 k-points): 14 s on 16 vCPUs (AMD EPYC).", "r²SCAN single point with electric field gradients (9 atoms, 1,152 k-points): 27 s on 4 vCPUs (Intel Xeon).", "r²SCAN single point (9 atoms, 576 k-points): 16 s on 4 vCPUs (AMD EPYC).", "Together these used 6.6 vCPU-minutes."]}}